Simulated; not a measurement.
{"formula": "YB", "space_group": "R-3m", "property": "electron–phonon coupling and superconductivity", "method": {"name": "Harmonic phonons and their coupling to the electrons by linear response in r²SCAN, without spin–orbit coupling, and then the isotropic Eliashberg equations, with an assumed μ* of 0.13, the conventional value (arXiv:cond-mat/9604124), which we take at the phonons' root mean square energy", "program": "dft", "known_error": "In our tests on 39 superconductors it gave 0.3 to 5.5 times the measured transition temperature, and typically 1.3 times, on 20 its λ was typically 1.5 times the value inferred from experiment, and a few metals that hardly superconduct, or don't, got transitions of up to 12 K."}, "notes": ["The mesh of phonons stands for a supercell 12 Å wide. The electrons' smearing of 0.4 eV, with which the phonons were calculated, can hide a weak charge-density wave. For the sums over the Fermi surface, the phonons and their coupling were interpolated onto a much denser mesh.", "Our own script gets the gap at 0 K, which is Δ and not 2Δ, from the isotropic transition by Mitrović's fit, the coherence length from that gap, and the penetration depth from λ and the plasma energy, as means over directions for a crystal without defects."], "caution": "Some of these results are doubtful; see the notes after them.", "values": {"electron_phonon_coupling_lambda": 0.65, "lambda_by_the_element_that_moves": {"Y": 0.51, "B": 0.14}, "three_lowest_branches_share_of_lambda_percent": 52, "most_strongly_coupled_share_of_the_zone_that_gives_half_of_lambda_percent": 42, "superconducting_temperature_K": 4.2, "superconducting_temperature_at_other_mu_star_K": {"0.10": 5.9, "0.16": 2.8}, "superconducting_temperature_anisotropic_K": 6.6, "superconducting_temperature_by_mcmillans_formula_K": 4.8, "superconducting_temperature_by_allen_and_dynes_formula_K": 4.9, "superconducting_gap_meV": 0.65, "gap_spread_percent": 88, "london_penetration_depth_nm": 61, "coherence_length_nm": 68, "sommerfeld_coefficient_with_phonon_enhancement_mJ_per_K2_per_mol_of_formula_units": 7.4, "plasma_energy_eV": 4.2, "root_mean_square_fermi_speed_1e6_m_per_s": 0.35, "coupling_weighted_logarithmic_mean_phonon_energy_meV": 20, "coupling_weighted_root_mean_square_phonon_energy_meV": 29, "lambda_times_mean_square_phonon_energy_meV2": 550, "phonon_energy_below_which_half_of_lambda_lies_meV": 18, "highest_phonon_energy_meV": 80}, "structure": {"cell": {"a": 3.34, "c": 21.196}, "sites": [["Y", "6c", 0, 0, 0.0882], ["B", "6c", 0, 0, 0.3327]], "relaxed_in": "r²SCAN+rVV10", "starting_structure": "a calculated one, made by putting other elements into a structure from the Materials Project or the Crystallography Open Database and relaxing it with the learned potential PET-OMat"}, "ground_state": {"method": "r²SCAN+rVV10", "program": "dft", "energy_above_hull_meV_per_atom": 60, "magnetic_order": "none"}, "notes_on_the_results": {"notes": ["The values aren't for the structure given, but for the one to which it relaxes again in r²SCAN without dispersion forces, where its volume is 0.9% larger.", "The density of states is averaged over much less than 0.1 eV, and a mean over that range differs from it.", "The anisotropic transition temperature is from equations that let the gap vary over the Fermi surface, and follow the density of states away from the Fermi level. At a quarter of that temperature, the middle 90% of the states at the Fermi level have gaps of 0.61 to 1.38 meV, a spread of 88% of their mean.", "With an eighth of the points on the mesh for the Fermi surface, λ comes out 1% lower, and the transition 0.2 K lower. The full mesh's density of states is within 3% of the converged one. The phonons' own mesh wasn't refined. The phonons were calculated directly at none of the wavevectors that would double the primitive cell, so an instability there could be missed.", "The Fermi level lies on a narrow peak, where the density of states is 28% above its mean over about 0.2 eV either way. The smeared phonons don't feel that peak, and scattering would wash it out, so λ may be too high. Spin fluctuations are left out, and if they are strong here they would lower the transition, or remove it.", "The remaining notes are on the crystal's structure and ground state.", "Another structure of this formula, one from Alexandria in space group Cmcm, lies 31 meV per atom below the crystal."]}, "run_times": {"this_property": ["r²SCAN single point (4 atoms, 196 k-points): 4 s on 4 vCPUs (Intel Xeon Platinum 8488C).", "r²SCAN relaxation (4 atoms, 722 k-points, 5 steps): 6 s on 4 vCPUs (Intel Xeon 6975P-C).", "r²SCAN relaxation (4 atoms, 3,200 k-points, 4 steps): 3 s on one H100 GPU.", "r²SCAN DFPT electron–phonon coupling with its ground state, Boltzmann resistivity and Eliashberg equations (4 atoms, 675 k-points, 25-point q-mesh, 12,800-point fine k- and q-mesh): 11 min on 16 vCPUs (AMD EPYC).", "Together these used 2.8 vCPU-hours and 3 s of an H100."]}}